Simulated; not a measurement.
{"formula": "LuPa2O6", "space_group": "Immm", "property": "orbital make-up of the electronic states", "method": {"name": "r²SCAN, with Löwdin's projections of the states", "program": "our DFT code", "known_error": "In our tests on 61 crystals, our DFT code and VASP agreed within 0.05 eV on a centre and 1 point on a share nine times in ten, but another choice of orbitals often changes a share by 10 to 60% of itself, and typically moves a centre by 0.1 eV, or by 0.3 for an early metal's d and 0.7 for a metal's p."}, "notes": ["Our DFT code projects the states on free atoms' orbitals, made orthogonal by Löwdin's method, and our own script averages over energy, so counts and shares are approximate.", "A shell's centre is the mean energy of the middle 80% of its filled states, over all its element's atoms, and its marks are the means around their 10% and 90% points. Its count includes its share of the bonds, so a formally empty shell has one too.", "What a shell has below the lowest energy that is counted, as in the 2s bands of N, O and F, is left out, so its count can be short.", "Energies are from the Fermi level, and states are counted down to −12 eV. A shell may have gaps between its marks, so its centre is a mean and needn't be a level. Weight in a distant band can pull a mark far out, and the centre too.", "In reality the 5f states of Pa are much changed by spin–orbit coupling and by correlation, which are left out, so their figures are only a rough guide.", "Densities of states are of both spins, and are converged to about 5%, except beside narrow peaks and in dips. Those at the Fermi level are averaged over about 0.1 eV, so beside a steep edge they take in its tail.", "The rest of the states lies in shells that aren't named, such as most elements' outer s, or in no orbital, as between the atoms. Most metals' empty p shells aren't projected on, so their neighbours' counts and shares take in part of that weight.", "The d shells of Lu and Pa are wide enough to take in part of the neighbours' states, so their weight in the filled states and at the Fermi level can be too high.", "r²SCAN puts Lu's filled 4f levels too high, so their centre is too shallow.", "These states are calculated without spin–orbit coupling, which would split Lu 4f.", "The remaining notes are on the crystal's structure and ground state.", "Few compounds of Pa have been made, so a missing competing phase is likelier than usual.", "A partly filled 5f shell has several states in r²SCAN, and a calculation can end in one that is up to 0.1 eV per atom above the lowest, with another gap and another ranking of the magnetic orders.", "r²SCAN can give a metal moments that are too large, or that the real one lacks, and can choose the wrong order."], "caution": "The crystal's structure or ground state is in some doubt; see the notes after the results.", "structure": {"cell": {"a": 3.829, "b": 5.369, "c": 11.34}, "sites": [["Lu", "2a", 0, 0, 0], ["Pa", "4i", 0, 0, 0.336], ["O", "4h", 0, 0.2481, 0.5], ["O", "8l", 0, 0.2508, 0.168]], "relaxed_in": "r²SCAN", "starting_structure": "a calculated one, made by putting other elements into a structure from the Materials Project or the Crystallography Open Database and relaxing it with the learned potential PET-OMat"}, "values": {"filled_shells": {"Lu 5d": {"electrons_per_atom": 1.1, "centre_eV": -6.28, "lower_mark_eV": -7.6, "upper_mark_eV": -4.6}, "Lu 4f": {"electrons_per_atom": 14.0, "centre_eV": -5.48, "lower_mark_eV": -5.8, "upper_mark_eV": -4.9}, "Pa 6d": {"electrons_per_atom": 1.4, "centre_eV": -6.87, "lower_mark_eV": -7.9, "upper_mark_eV": -5.0}, "Pa 5f": {"electrons_per_atom": 1.6, "centre_eV": -3.97, "lower_mark_eV": -6.7, "upper_mark_eV": -0.1}, "O 2p": {"electrons_per_atom": 4.7, "centre_eV": -5.72, "lower_mark_eV": -7.5, "upper_mark_eV": -4.2}}, "states_at_the_fermi_level_per_eV_per_atom": 0.33, "mean_states_per_eV_per_atom_in_ranges_from_the_fermi_level": {"−1.5 to 0 eV": 0.074, "−0.3 to 0 eV": 0.34, "0 to 0.3 eV": 0.41, "0 to 1.5 eV": 1.58}, "shares_at_the_fermi_level_percent": {"Pa 5f": 90, "Pa 6d": 4, "O 2p": 3, "Lu 5d": 2, "the rest": 1}, "states_at_the_fermi_level_per_eV_per_atom_of_its_element": {"Lu 5d": 0.049, "Lu 4f": 0.001, "Pa 6d": 0.062, "Pa 5f": 1.35, "O 2p": 0.017}}, "ground_state": {"method": "r²SCAN", "program": "our DFT code", "energy_above_hull_meV_per_atom": 0, "magnetic_order": "ferromagnetic"}, "notes_on_the_results": {"notes": ["Within 1.5 eV of the Fermi level the density of states, per eV and atom and averaged over about 0.1 eV, is highest (2.40) at +1.20 eV. It stays above half of that from +0.43 to +1.48 eV. Unaveraged, it is under 0.002, as in a gap or a very light band, from about −3.72 to −0.37 eV.", "The remaining notes are on the crystal's structure and ground state.", "The ground state's moments on protactinium are the spins alone, without the orbital moments that spin–orbit coupling brings. The real moments on protactinium, and their order, may be quite different, or they may vanish.", "r²SCAN puts the filled 5f levels of protactinium too high and the empty ones too low, which can close a gap, and then makes its magnetic order unreliable. Such salts are usually insulators, so the real crystal may well have a gap.", "Spin–orbit coupling takes the ground state's density of states at the Fermi level from 0.33 to 0.60 per eV per atom. So large a change may come from a sharp peak, and is then unreliable."]}, "run_times": {"this_property": ["Our DFT code, r²SCAN single point with density of states (9 atoms, 10×10×10 k-mesh, 18×18×18 k-mesh for the density of states, spin-polarised): 2.0 min on 16 vCPUs (Intel Xeon)."]}}